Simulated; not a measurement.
{"material": "amorphous Ta₈₄Hf₁₆ oxide", "nominal_atomic_percent": {"Hf": 4.68, "O": 70.76, "Ta": 24.56}, "how_its_cells_were_made": "The learned potential PET-MAD-S 1.6 cooled 6 melts of about 98 atoms (starting temperature 4300 to 4500 K) at 95 to 99 K/ps, with its pressure corrected to DFT's, to 45% of their starting temperature, and then to 300 K in a few ps. VASP, in r²SCAN+rVV10 without spin, then relaxed each glass's atoms and volume at 0 K. Springs kept the hot anions from pairing. So fast a quench leaves more disorder than a real glass has, and the composition may really crystallise or unmix.", "cell": "Number 6 of 6. One cell's values scatter about the glass's.", "atoms_in_the_cell": {"Hf": 5, "O": 70, "Ta": 24}, "structure": {"method": "A learned potential's quench, last relaxed in r²SCAN+rVV10 by our DFT code.", "cubic_cell_side_angstrom": 11.149, "positions_angstrom": {"Hf": [[4.16, 0.73, 5.01], [8.37, 5.59, 4.09], [4.97, 3.62, 0.21], [8.22, 4.71, 0.25], [10.56, 3.81, 2.23]], "O": [[5.42, 3.65, 2.43], [1.02, 10.46, 3.26], [2.42, 7.91, 3.08], [8.57, 0.14, 0.11], [7.91, 7.62, 7.99], [4.32, 0.44, 6.94], [6.0, 0.83, 4.51], [3.75, 5.69, 4.06], [7.73, 8.73, 1.2], [10.9, 1.92, 6.37], [6.74, 10.13, 7.81], [6.13, 7.92, 10.55], [3.33, 5.84, 7.09], [2.08, 0.59, 0.97], [0.88, 8.0, 8.58], [3.23, 6.82, 9.32], [11.0, 4.37, 7.29], [2.67, 8.38, 6.54], [1.82, 4.75, 5.29], [1.85, 6.56, 0.44], [2.97, 0.8, 3.33], [8.98, 6.54, 11.04], [4.41, 2.83, 4.79], [2.73, 9.36, 10.73], [7.27, 1.63, 2.33], [8.95, 9.16, 9.74], [4.03, 10.0, 1.7], [9.23, 10.84, 6.9], [7.56, 3.6, 4.41], [6.92, 3.19, 10.71], [8.25, 5.9, 6.08], [9.98, 8.4, 6.67], [11.03, 4.49, 0.22], [7.6, 9.15, 5.19], [9.14, 3.94, 9.64], [1.2, 2.39, 4.27], [6.14, 9.37, 2.93], [7.33, 3.78, 7.6], [10.81, 0.23, 1.15], [3.2, 3.44, 7.32], [9.22, 2.85, 0.95], [3.58, 0.55, 9.48], [0.1, 8.7, 0.1], [11.12, 10.9, 9.41], [3.61, 4.89, 1.37], [6.49, 6.08, 3.61], [6.29, 5.31, 0.86], [8.89, 5.0, 2.18], [1.32, 3.01, 1.66], [8.9, 10.64, 2.96], [5.61, 7.17, 7.16], [5.49, 10.43, 10.88], [10.23, 4.33, 4.35], [6.16, 1.45, 8.87], [10.39, 1.87, 2.92], [0.36, 2.24, 8.94], [4.36, 9.26, 8.61], [5.58, 4.87, 6.22], [0.67, 10.41, 6.88], [2.99, 3.58, 10.52], [8.91, 7.45, 3.53], [7.31, 5.75, 9.32], [1.4, 5.0, 9.52], [3.76, 9.91, 4.68], [0.75, 7.27, 5.17], [4.81, 7.44, 1.65], [9.03, 1.48, 8.59], [4.93, 4.54, 9.39], [4.6, 1.74, 0.65], [0.93, 5.4, 2.62]], "Ta": [[10.96, 3.94, 9.12], [5.14, 5.77, 2.37], [5.14, 11.01, 8.47], [1.14, 1.15, 2.56], [0.33, 3.52, 5.48], [8.19, 9.26, 6.91], [3.23, 4.73, 8.74], [7.97, 9.06, 3.21], [7.87, 7.58, 9.98], [10.19, 10.22, 10.81], [1.66, 7.98, 10.38], [5.8, 9.0, 1.01], [6.97, 5.76, 7.4], [10.61, 0.66, 7.72], [3.92, 7.7, 7.73], [3.71, 0.18, 0.13], [2.8, 9.79, 3.14], [8.99, 1.05, 1.69], [1.82, 4.63, 0.52], [1.82, 6.35, 3.95], [6.32, 2.53, 3.65], [3.88, 4.43, 5.72], [0.68, 8.55, 6.78], [7.61, 2.61, 8.98]]}}, "density": {"method": "The volume that VASP's r²SCAN+rVV10 gave after the learned potential's quench.", "known_error": "It was 4% from the measured density (root mean square) in 45 oxide glasses and dense films.", "g_per_cm3": 7.61}, "thermal_conductivity": {"method": "Calculated by the harmonic theory of Allen and Feldman, in r²SCAN+rVV10 without spin, by our plane-wave PAW DFT code. That relaxed the cell's atoms again at its volume, to 0.003 eV/Å, and found its force constants by perturbation theory, at 500 eV and Γ. They were interpolated to 4×4×4 wavevectors, with the long-ranged forces of the Born charges. A mode's diffusivity sums its couplings to the others by the heat flux, and we gave that sum's delta function a Gaussian's standard deviation of 1.1 meV, which is four spacings of the lower half of the modes. The modes have Bose–Einstein statistics, and the structure is frozen at every temperature. Anharmonicity, the long free paths of sound waves, any electrons' heat and a film's interfaces are left out.", "known_error": "It usually reads low, and it failed its check on films. For about 55 bulk oxide glasses at room temperature, it gave a median 0.8 of the measured value, and 0.65 to 1.1 for eight in ten. About a quarter of those were measured as diffusivities, which we multiplied by our own heat capacities. For 19 oxide and nitride films the median was 0.8 too, but that range was 0.5 to 1.6, and it predicted the changes between one laboratory's films no better than assuming none. In–Zn and In–Ga–Zn oxides read 0.45 to 0.75, and no oxide of Hf or Zr could be checked. Other temperatures are nearly unchecked, and the cold values can be much lower still, as Si₃N₄'s was at 100 K.", "cautions": ["Some of these results are doubtful; see the notes after them."], "at_300_k_w_per_m_k": 0.67, "along_x_y_and_z_at_300_k_w_per_m_k": [0.68, 0.702, 0.628], "by_temperature_w_per_m_k": {"100 K": 0.356, "150 K": 0.473, "200 K": 0.559, "250 K": 0.623, "300 K": 0.67, "400 K": 0.734, "500 K": 0.771, "600 K": 0.794}, "notes_on_the_results": {"cautions": ["In this cell, some interpolated modes away from Γ are imaginary, and are left out."]}}, "dielectric_response": {"method": "Perturbation theory in r²SCAN+rVV10 by our DFT code, on a shifted 2×2×2 mesh, with the ions' part from the harmonic modes at Γ. One soft mode can dominate that part in a cell.", "known_error": "These weren't themselves checked against measurements. In 356 oxide cells both constants were a median 2% above those of a method in VASP, whose static constant erred by about 25% against measured oxides. That one was 1.6 to 1.8 times too high for five of nine films with much La or Zr, and only 0.4 to 0.6 of the four highest measured constants, those of Nb₂O₅, SrTa₂O₆, LaLuO₃ and a bismuth borate.", "electronic_dielectric_constant": 4.16, "static_dielectric_constant": 16.9, "mean_born_charges_e": {"Hf": 5.3, "O": -2.42, "Ta": 5.97}}, "run_times": ["r²SCAN+rVV10 relaxation, perturbation theory with a field and Allen–Feldman sums in our DFT code (99 atoms): 602 s on 16 vCPUs (AMD EPYC)."]}